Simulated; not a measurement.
{"formula": "Nb3Rh2Ir", "space_group": "P4/mmm", "property": "optical response and colour of a metal", "method": {"name": "r²SCAN", "program": "dft", "known_error": "In our tests on 21 metals, its reflectance near 633 nm missed the measured one by 4 percentage points in the median, but by 19 to 28 in copper, TiN and AuAl₂, and in an earlier test by 38 in VN."}, "notes": ["The spectrum is that of independent particles, without local fields or spin–orbit coupling. The free electrons' damping isn't calculated, but taken as 0.1 eV. The transitions between bands are smeared by 0.1 eV, and their lifetimes, which would smooth peaks and dips, are left out.", "A reflectance is a flat surface's at normal incidence, and the colour is that of its mirror reflection in daylight. They and ε are means over polarisations. The film is free-standing and has that mean ε, and the sunlight is AM1.5G. The sphere is far smaller than the wavelength, and a value for a range is a mean over photon energy.", "The lowest plasmon is taken as the first energy at which ε₁ rises through zero with an ε₂ under 2, or under 5 if that zero is sharp. The strongest peak of energy loss can lie far higher. Over 8 eV ε₁ often grazes zero, so the plasmon can be many eV wide, and another zero could have counted. Its energy hasn't been tested against measurement."], "structure": {"cell": {"a": 2.853, "c": 11.571}, "sites": [["Nb", "1a", 0, 0, 0], ["Nb", "2g", 0, 0, 0.3331], ["Rh", "2h", 0.5, 0.5, 0.1652], ["Ir", "1d", 0.5, 0.5, 0.5]], "relaxed_in": "r²SCAN", "starting_structure": "a calculated one from the Alexandria database"}, "values": {"unscreened_plasma_energy_of_free_electrons_eV": 7.32, "least_unscreened_plasma_energy_over_polarisations_eV": 6.96, "polarisation_of_plasmon_and_onset": "none, as they are those of the mean ε", "lowest_plasmon_eV": 12.37, "interband_onset_eV": null, "reflectance_percent": {"450 nm": 62, "550 nm": 61, "633 nm": 58, "650 nm": 57}, "permittivity_at_633_nm": {"ε1": 6.2, "ε2": 32}, "interband_ε2": {"0.5 eV": 49, "0.75 eV": 29, "1 eV": 20, "1.25 eV": 15, "1.5 eV": 17, "2 eV": 32, "3 eV": 22, "5 eV": 15}, "colour_CIELAB": {"L*": 82, "a*": -2, "b*": -1, "C*": 2}, "sunlight_absorbed_by_an_opaque_piece_percent": 34, "daylight_through_a_10_nm_film_percent": 12, "width_of_hyperbolic_range_eV": 0.0, "absorption_of_a_small_sphere_in_water_um2_per_um3": {"400 to 700 nm": 9.1, "700 to 1350 nm": 5.3}, "mean_interband_ε2_from_800_to_2500_nm": 23}, "ground_state": {"method": "r²SCAN", "program": "dft", "energy_above_hull_meV_per_atom": 41, "magnetic_order": "none"}, "notes_on_the_results": {"notes": ["The free electrons' plasma energy is 7.32 eV (7.5 across c and 7.0 along c). The mean ε₁ first rises through zero at 1.47 eV, but with an ε₂ of 18 that is too damped to count as a plasmon. The lowest zero that is sharp, or has little loss, is the plasmon at 12.37 eV.", "Up to 8 eV, the mean ε₂ of the transitions between bands has a local peak of 33 at 2.2 eV. It is already over 1 at 0.3 eV, the lowest energy that is looked at, so no onset is given. A clear window, in which it stays under 1 just above the plasmon, is looked for only where the plasmon lies under 5 eV.", "At 633 nm, depending on the polarisation, it reflects 61% across c and 53% along c, a contrast of 8 points.", "Between 0.5 and 5 eV, a small sphere of it in water absorbs with its most prominent peak at 1.42 eV, where its cross-section for each volume is 9.4 μm² per μm³ and ε is −3.8 + 13i for the polarisation that absorbs most. By 5 eV that cross-section has risen further, to 36. The sphere's plasmon needs ε₁ near −3.5 and a small ε₂.", "From 3.08 eV to 4.31 eV, ε₁ is negative for one polarisation and positive for another, and that is the widest of several such stretches. But to count as hyperbolic it has to be larger in size than ε₂ in both, and no such range is 0.05 eV wide. Within that stretch it comes nearest at 3.44 eV, where ε is −7.2 + 15i across c and 5.0 + 17i along c."]}, "run_times": {"this_property": ["r²SCAN single point with independent-particle optics (6 atoms, 676 k-points, 338-point k-mesh for the optics, 107 bands, k·p interpolation between the k-points): 73 s on 4 vCPUs (AMD EPYC)."]}}